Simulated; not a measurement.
{"material": "amorphous Si₈₉Ge₁₁ oxide", "family": "silicate glasses and oxynitrides", "design": {"base": "Si", "second": "Ge", "second_percent": 11, "third": null, "third_percent": 0, "fourth": null, "fourth_percent": 0, "nitrogen": 0}, "nominal_atomic_percent": {"Ge": 3.67, "O": 66.67, "Si": 29.67}, "method": "One cell of this glass, which learned potentials quenched from the melt and DFT then relaxed. One cell's values scatter about the glass's. Springs kept the hot anions from pairing. So fast a quench leaves more disorder than a real glass has, and the composition may really crystallise or unmix. VASP then calculated the cells in r²SCAN+rVV10 at one k-point, without spin. A cell counts as relaxed if no force is over 0.15 eV/Å. A learned potential proposes how the ions follow a strain or a field, and directions in which it slides are pinned. That can leave one cell's modulus a fifth too high. The moduli are Voigt's averages, an upper bound. Neighbours are counted within 1.32 times the cation's usual distance to its three nearest anions, and their means are over the cations. The mean bond length averages each kind of bond's median. The formation energy is from the elements' crystals and molecules, whose runs had their own cutoff and k-meshes, with no correction. The electrons' responses are plain r²SCAN's. The spectrum is of independent electrons on a finer mesh, with the empty bands raised by HSE06's shift. Tauc's line is fitted where α is 30,000 to 100,000 per cm, and no gap is given where it ends well below the cells' lowest transitions. The index is at 633 nm, from ε∞ in a finite field, with that spectrum's dispersion.", "check_against_measurements": {"summary": "Against measurements on dense films and bulk glasses of oxides and oxynitrides, this method's mean error, and its root-mean-square error in a change, were: density 1% low and 5% (45 cases); Young's modulus 18% low and 21% (29 cases); index 1% high and 3% (34 cases); dielectric constant κ 3% low and 37% (76 cases); Tauc gap 13% low and 23% (31 cases, and 1 with no value). Over amorphous materials of all sorts, they were 1% high and 2% for 50 bond lengths, and 1% high and 13% for 53 coordination numbers. No formation energy or thermal conductivity was compared.", "properties": {"density": {"bar": "met", "least_change_taken_as_resolved": "12%"}, "Young's modulus": {"bar": "missed, with an error in a change of 21% (23% among films), against a bar of 11% and 64% for predicting no change", "least_change_taken_as_resolved": "26%"}, "refractive index": {"bar": "missed, with an error in a change of 4.1% among films, against a bar of 3.5% and 19% for predicting no change", "least_change_taken_as_resolved": "7%"}, "dielectric constant κ": {"bar": "missed, with an error in a change of 37% (45% among films), against a bar of 15% and 90% for predicting no change", "least_change_taken_as_resolved": "45%"}, "Tauc gap": {"bar": "missed, with an error in a change of 23%, against a bar of 9% and 39% for predicting no change", "least_change_taken_as_resolved": "26%"}, "mean bond length": {"bar": "missed, with an error in a change of 2.7% among films, against a bar of 2% and 22% for predicting no change", "least_change_taken_as_resolved": "4%"}, "mean coordination number": {"bar": "missed, with an error in a change of 13% (15% among films), against a bar of 10% and 69% for predicting no change", "least_change_taken_as_resolved": "17%"}}}, "atoms_in_the_cell": {"Ge": 4, "O": 68, "Si": 30}, "density_g_per_cm3": 2.501, "youngs_modulus_gpa": 78.933, "mean_coordination": 4.0, "mean_bond_length_angstrom": 1.637, "formation_energy_ev_per_atom": -2.817, "static_dielectric_constant": 4.138, "refractive_index": 1.5, "bulk_modulus_gpa": 46.698, "shear_modulus_gpa": 32.395, "electronic_dielectric_constant": 2.225, "hse06_gap_between_levels_at_gamma_ev": 6.273, "failures": [], "structure_from_the_learned_potential": {"cubic_cell_side_angstrom": 11.388, "positions_angstrom": {"Ge": [[6.824, 8.494, 8.589], [8.754, 8.645, 6.093], [2.51, 0.417, 9.657], [1.027, 1.651, 2.425]], "O": [[4.592, 5.152, 1.886], [4.142, 8.758, 10.397], [3.651, 11.388, 8.383], [6.77, 2.815, 5.831], [4.535, 1.577, 5.559], [5.609, 0.008, 10.065], [6.033, 0.92, 7.57], [6.934, 9.698, 3.198], [4.222, 3.639, 3.972], [0.268, 9.909, 7.237], [11.151, 0.901, 6.271], [1.761, 7.94, 11.212], [10.481, 3.745, 0.911], [11.009, 0.818, 1.74], [10.206, 5.422, 7.877], [3.698, 5.841, 8.157], [2.49, 8.996, 6.057], [0.247, 1.84, 3.961], [10.784, 2.857, 8.308], [3.484, 10.017, 3.575], [8.375, 8.296, 7.792], [9.75, 10.11, 1.177], [1.094, 8.875, 3.931], [2.63, 0.898, 2.549], [2.106, 10.426, 10.617], [2.197, 8.705, 8.657], [2.111, 2.353, 5.525], [6.448, 3.392, 2.549], [0.795, 5.724, 0.791], [1.729, 11.232, 5.006], [5.958, 4.531, 7.711], [6.889, 0.293, 5.097], [10.221, 1.71, 10.568], [10.002, 0.247, 8.433], [7.462, 7.844, 5.176], [8.39, 3.513, 7.675], [1.165, 3.589, 10.657], [6.002, 6.99, 8.514], [6.756, 8.525, 10.338], [1.451, 3.241, 1.83], [6.205, 4.134, 0.054], [3.073, 1.685, 10.723], [5.844, 9.787, 7.949], [6.158, 5.703, 3.834], [5.403, 0.435, 3.075], [8.146, 8.157, 1.346], [5.315, 6.558, 6.083], [3.597, 4.28, 11.068], [10.497, 7.723, 0.048], [6.881, 10.564, 0.794], [0.467, 6.359, 9.625], [10.19, 8.167, 5.202], [9.169, 10.36, 6.281], [5.589, 8.333, 1.253], [4.276, 10.918, 1.023], [5.83, 1.626, 0.666], [7.67, 5.324, 5.904], [8.226, 2.594, 0.657], [1.03, 1.011, 9.004], [1.327, 4.927, 7.514], [10.447, 7.976, 2.606], [2.962, 3.304, 8.722], [0.582, 7.359, 7.158], [9.255, 4.117, 10.044], [5.062, 6.415, 10.97], [10.376, 10.397, 3.682], [8.356, 0.448, 2.832], [3.648, 4.102, 6.353]], "Si": [[5.354, 4.465, 3.135], [5.382, 7.974, 11.068], [0.502, 6.931, 11.129], [1.402, 8.754, 7.258], [2.552, 8.925, 10.215], [0.643, 4.118, 0.723], [10.869, 1.449, 9.106], [6.077, 1.365, 6.011], [9.525, 3.026, 11.221], [2.705, 3.211, 10.306], [3.626, 2.89, 5.294], [6.918, 11.307, 3.515], [7.193, 4.046, 6.781], [3.919, 11.269, 2.583], [4.873, 5.013, 0.306], [9.673, 4.015, 8.477], [6.916, 9.169, 1.654], [9.842, 11.226, 2.371], [2.862, 4.528, 7.683], [6.701, 2.924, 1.009], [5.209, 5.974, 7.594], [5.28, 11.214, 8.501], [9.726, 8.484, 1.249], [10.868, 8.851, 3.889], [6.675, 6.407, 5.2], [0.301, 6.05, 8.049], [10.477, 11.003, 7.017], [5.636, 0.084, 0.285], [2.252, 9.768, 4.631], [0.972, 1.232, 5.259]]}}, "structure_relaxed_by_dft": {"cubic_cell_side_angstrom": 11.382, "positions_angstrom": {"Ge": [[6.823, 8.492, 8.591], [8.742, 8.651, 6.084], [2.51, 0.418, 9.659], [1.042, 1.648, 2.422]], "O": [[4.588, 5.154, 1.886], [4.142, 8.764, 10.388], [3.649, 0.004, 8.382], [6.752, 2.827, 5.83], [4.531, 1.56, 5.545], [5.612, 0.006, 10.054], [6.034, 0.922, 7.562], [6.966, 9.695, 3.197], [4.222, 3.634, 3.971], [0.253, 9.907, 7.213], [11.135, 0.912, 6.266], [1.764, 7.931, 11.209], [10.481, 3.726, 0.936], [11.032, 0.802, 1.723], [10.195, 5.421, 7.876], [3.686, 5.832, 8.161], [2.491, 9.0, 6.063], [0.24, 1.844, 3.948], [10.776, 2.852, 8.308], [3.491, 10.015, 3.579], [8.377, 8.296, 7.789], [9.748, 10.099, 1.165], [1.098, 8.864, 3.932], [2.652, 0.91, 2.556], [2.108, 10.43, 10.637], [2.183, 8.729, 8.662], [2.108, 2.345, 5.513], [6.443, 3.39, 2.542], [0.79, 5.722, 0.799], [1.71, 11.222, 4.991], [5.945, 4.527, 7.723], [6.901, 0.305, 5.089], [10.221, 1.706, 10.572], [9.991, 0.243, 8.433], [7.44, 7.846, 5.179], [8.377, 3.511, 7.691], [1.153, 3.582, 10.659], [6.002, 6.99, 8.506], [6.754, 8.527, 10.341], [1.471, 3.242, 1.835], [6.192, 4.137, 0.047], [3.066, 1.687, 10.731], [5.838, 9.78, 7.938], [6.159, 5.693, 3.836], [5.419, 0.428, 3.066], [8.144, 8.144, 1.338], [5.293, 6.542, 6.081], [3.579, 4.292, 11.065], [10.494, 7.712, 0.026], [6.885, 10.562, 0.792], [0.487, 6.328, 9.62], [10.174, 8.163, 5.192], [9.151, 10.369, 6.267], [5.584, 8.339, 1.261], [4.28, 10.909, 1.019], [5.821, 1.628, 0.661], [7.654, 5.334, 5.925], [8.216, 2.592, 0.652], [1.028, 0.998, 8.995], [1.321, 4.92, 7.49], [10.451, 7.968, 2.589], [2.949, 3.296, 8.721], [0.577, 7.364, 7.168], [9.271, 4.118, 10.055], [5.053, 6.422, 10.967], [10.374, 10.386, 3.668], [8.369, 0.46, 2.818], [3.651, 4.08, 6.356]], "Si": [[5.35, 4.462, 3.134], [5.378, 7.98, 11.068], [0.509, 6.92, 11.118], [1.396, 8.761, 7.259], [2.55, 8.929, 10.22], [0.646, 4.114, 0.738], [10.863, 1.442, 9.107], [6.077, 1.366, 6.003], [9.526, 3.021, 11.229], [2.696, 3.211, 10.307], [3.624, 2.879, 5.287], [6.938, 11.308, 3.508], [7.183, 4.046, 6.793], [3.931, 11.261, 2.582], [4.861, 5.019, 0.303], [9.669, 4.013, 8.48], [6.923, 9.166, 1.651], [9.85, 11.22, 2.356], [2.854, 4.517, 7.675], [6.692, 2.926, 1.0], [5.197, 5.971, 7.599], [5.279, 11.209, 8.492], [9.725, 8.471, 1.232], [10.867, 8.838, 3.88], [6.659, 6.407, 5.202], [0.301, 6.042, 8.04], [10.46, 11.007, 7.007], [5.638, 0.084, 0.279], [2.256, 9.761, 4.63], [0.96, 1.233, 5.25]]}}, "run_times": ["melt and quench on the learned potential PET-MAD-S 1.6 (with VASP's single points, to correct its pressure), 6 runs (99 to 102 atoms): 4,852 to 7,692 s each on 4 vCPUs (AMD EPYC).", "r²SCAN+rVV10 relaxation in VASP, 6 runs (99 to 102 atoms): 429 to 1,337 s each on 16 vCPUs (AMD EPYC, Intel Xeon).", "r²SCAN response to a field in VASP, 4 runs (99 to 102 atoms): 747 to 2,047 s each on 16 vCPUs (AMD EPYC, Intel Xeon).", "r²SCAN+rVV10 force constants in VASP, 4 runs (99 to 102 atoms): 870 to 1,333 s each on 16 vCPUs (AMD EPYC, Intel Xeon).", "r²SCAN+rVV10 elastic constants in VASP, 6 runs (99 to 102 atoms): 1,480 to 2,246 s each on 16 vCPUs (AMD EPYC, Intel Xeon).", "HSE06 levels in VASP, 4 runs (99 to 102 atoms): 151 to 197 s each on 16 vCPUs (AMD EPYC, Intel Xeon).", "r²SCAN optical spectrum in VASP, 4 runs (99 to 102 atoms): 364 to 738 s each on 16 vCPUs (AMD EPYC, Intel Xeon).", "r²SCAN response to a field in VASP (again, by damped steps, as the Born charges had missed their sum rule), 2 runs (99 to 102 atoms): 1,596 to 3,075 s each on 16 vCPUs (AMD EPYC)."]}